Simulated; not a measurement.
{"formula": "V6Mo5Al", "space_group": "Immm", "property": "plasma frequency and Fermi velocity", "method": {"name": "r²SCAN", "program": "The DFT code and BoltzTraP2 26.3.1", "known_error": "In our tests on 28 metals, its plasma frequencies missed the measured ones by 13% in the median and were mostly too high, most of all in the magnets Fe and FeSn, at 1.7 and 2.6 times the measured."}, "notes": ["BoltzTraP2 interpolated the bands from 1331 irreducible k-points. The sums over the Fermi surface are at 300 K, without spin–orbit coupling. The plasma frequency is Drude's, unscreened. All electrons are taken to have one mean free path λ, which isn't calculated. Correlations that make electrons heavier are left out."], "structure": {"cell": {"a": 4.295, "b": 6.137, "c": 12.998}, "sites": [["V", "4g", 0, 0.2383, 0], ["V", "8l", 0, 0.2543, 0.3309], ["Mo", "2b", 0, 0.5, 0.5], ["Mo", "4i", 0, 0, 0.169], ["Mo", "4j", 0.5, 0, 0.341], ["Al", "2c", 0.5, 0.5, 0]], "relaxed_in": "r²SCAN", "starting_structure": "a calculated one from the Alexandria database"}, "values": {"plasma_frequency_eV": 4.11, "rms_fermi_velocity_1e5_m_per_s": 3.65, "resistivity_times_mean_free_path_1e-16_ohm_m2": 11.5, "lowest_plasma_frequency_eV": 3.84, "highest_plasma_frequency_eV": 4.26, "resistivity_times_mean_free_path_along_best_axis_1e-16_ohm_m2": 10.3, "resistivity_times_mean_free_path_along_worst_axis_1e-16_ohm_m2": 12.7}, "ground_state": {"method": "r²SCAN", "program": "dft", "energy_above_hull_meV_per_atom": 14, "magnetic_order": "none"}, "notes_on_the_results": {"notes": ["The plasma frequency is 4.26 eV along c, 4.23 along b and 3.84 along a, with a root mean square of 4.11. On their own k-mesh, these sums have 0.69 states per eV and atom at the Fermi level.", "The resistivity times λ is 10.3 × 10⁻¹⁶ Ω m² along b, 11.9 along c and 12.7 along a, with a harmonic mean of 11.5."]}, "run_times": {"this_property": ["r²SCAN single point with band energies, 8 runs (12 atoms, 243 k-points): from 7 s (bands at 93 k-points) to 22 s (bands at 666 k-points) on 16 vCPUs (AMD EPYC), summing to 2.3 min.", "BoltzTraP2, band interpolation and Boltzmann transport, 4 runs (12 atoms, 10 bands): from 4 s (93 irreducible k-points) to 14 s (1,331 irreducible k-points) on 4 vCPUs (AMD EPYC), summing to 27 s.", "Together these used 39 vCPU-minutes."]}}